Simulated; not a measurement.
{"formula": "AlSb", "space_group": "F-43m", "property": "core-level binding energy in X-ray photoemission", "of": {"line": "Sb 3d5/2"}, "method": {"name": "HSE06 without the valence electrons' spin–orbit coupling, with a core electron taken out of one atom in a supercell of 32 atoms, and the valence electrons relaxed (ΔSCF)", "program": "dft", "known_error": "In our tests without moments, this calculation in HSE06 put 15 measured lines of elements past Ti too low by 0.4 to 2.8 eV, so only differences between one element's crystals should be set against measurements."}, "notes": ["The hole leaves the supercell charged. The DFT code adds 0.21 eV for its periodic images, with the electrons' permittivity of 10.2 that it gives in r²SCAN.", "Counted from the valence band's top, an energy tells as much of that top as of the atom's charge, and a spectrum that is counted from the Fermi level would lie higher.", "If the valence band's top is mainly of the p states of Sb, spin–orbit coupling would raise it, and the energy with it, by tenths of an eV.", "The energies are the calculation's own, with no measured line to set their scale. In the supercell, the DFT code's search for a lower state of the electrons was off. Satellites, vibrations and surfaces are left out.", "The remaining notes are on the crystal's structure and ground state.", "The gap in r²SCAN+rVV10 is typically 20 to 30% too narrow, by our tests.", "With spin–orbit coupling a gap in r²SCAN+rVV10 is usually too narrow, so it needn't be nearer the real one than the gap without."], "values": {"binding_energy_from_the_valence_band_top_eV": 524.57, "counted_from": "the valence band's top"}, "structure": {"cell": {"a": 6.158}, "sites": [["Al", "4a", 0, 0, 0], ["Sb", "4c", 0.25, 0.25, 0.25]], "relaxed_in": "r²SCAN+rVV10", "starting_structure": "a measured one from the Crystallography Open Database"}, "ground_state": {"method": "r²SCAN+rVV10", "program": "dft", "energy_above_hull_meV_per_atom": 0, "magnetic_order": "none"}, "notes_on_the_results": {"notes": ["The same calculation in plain r²SCAN gives 527.32 eV. Part of that difference is the core's own, and alike in all of the element's crystals."]}, "run_times": {"this_property": ["HSE06 single point (2 atoms, 128 k-points): 5 s on 16 vCPUs (AMD EPYC).", "r²SCAN DFPT permittivity and Born charges with their ground state (2 atoms, 7×7×7 k-mesh, 12×12×12 k-mesh for the density and further k-points of its own for the field's response): 16 s on 4 vCPUs (AMD EPYC).", "pydefect, image-charge correction: 2 s on 4 vCPUs (AMD EPYC).", "HSE06 ΔSCF core-level binding energy from a ground state and a spin-polarised core-hole run (32 atoms, 2×2×2 k-mesh): 5.5 min on 16 vCPUs (AMD EPYC).", "r²SCAN+rVV10 single point (2 atoms, 128 k-points): 4 s on 4 vCPUs (AMD EPYC).", "r²SCAN single point (2 atoms, 128 k-points): 3 s on 4 vCPUs (AMD EPYC).", "r²SCAN ΔSCF core-level binding energy from a ground state and a spin-polarised core-hole run (32 atoms, 2×2×2 k-mesh): 15 s on 16 vCPUs (AMD EPYC).", "Together these used 95 vCPU-minutes."]}}